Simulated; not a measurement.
{"material": "Ga0.75Sc0.25N with In on 8.33% of the cation sites, stress-free", "wanted": "its permittivity, stiffness and piezoelectric constants", "series": ["Wurtzites with 4 In on cation sites, in a cell of 48 formula units, stress-free: the host changes", "Ga0.75Sc0.25N with 4 X on cation sites, in a cell of 48 formula units, stress-free: the element X changes", "Ga0.75Sc0.25N with n In on cation sites, in a cell of 48 formula units, stress-free: the number n changes"], "method": "Plane-wave PAW DFT in our DFT code, at 0 K, in a neutral periodic cell of 48 formula units, Ga32Sc12In4N48, with a smooth cutoff centred at 570 eV (510 in HSE06). Structures were searched with the learned potential PET-MAD, and relaxed on the forces of r²SCAN+rVV10. The cations are in one fixed quasi-random arrangement. The cell's a and c are relaxed, and it keeps its hexagonal shape. Values in r²SCAN, PBEsol, LDA and HSE06 are each relaxed again in that functional, on its own lattice. Gaps are between the last filled and the first empty level on four k-points that include Γ, after a search for lower electronic states. Optical permittivities and Born charges are by perturbation theory, on k-points that our DFT code refines. The ions' harmonic response, the stiffness and the Berry phases are by finite differences on a shifted 2×2×2 k-mesh, and in HSE06 on those four points.", "definitions": "Permittivities are relative and at fixed strain, stiffnesses are at fixed field, and piezoelectric constants are the proper ones. All are those of one domain, with no part from moving walls, hopping defects or a change of phase. Axis 3 is c, from a cation to the anion that it bonds along c, and the tensors are averaged about it. d33f = e33/C33 and e31f = e31 − e33·C13/C33 are a clamped film's, kt² = e33²/(e33² + ε₀·ε33·C33), and the sound speed is the longitudinal one at open circuit. The effective polar frequency is that at which one vibration with all the Born charges' strength would give the ions' part of the permittivity. The shifts are means along axis 3, for a field or a strain along it, and linearity is tested only there. Coordinations are Hoppe's effective ones.", "known_errors": ["Mean errors of r²SCAN+rVV10 against measurements at room temperature, with marks that were set beforehand: undoped wurtzites' stiffness, 5% on 15 values (mark 10%); undoped wurtzites' piezoelectric constants, 17% on 6 values (mark 20%); undoped wurtzites' static permittivity, 8% on 5 values (mark 15%); d33 in wurtzite alloys other than AlScN, 57% on 4 values (mark 30%), which misses; their gain in d33, 37% on 6 changes with doping (mark 50%); wurtzites' optical permittivity, 12% on 11 values (mark 10%) and 37% on 5 changes with doping (mark 50%), which misses.", "For GaN alone, the sizes were off by these amounts: static permittivity +0 to +1% (2 values); stiffness −2 to +5% (5 values); optical permittivity +1% (1 value).", "Most alloys' measured values are films' or resonators', and laboratories differ by up to about half, so that error may not all be the method's. Strained films, GaN's piezoelectric constants and hosts other than AlN, GaN and ZnO weren't checked against measurements.", "Against denser k-meshes, in three alloys, the semilocal permittivities, stiffnesses and e33 moved by 0.2% at most, and the shears' e by under 2%.", "In 8 polar cells VASP, along our DFT code's patterns of shifts, differed on average by 12.6% in the ions' part of ε33, 1.2% in e33 and 0.3% in C33.", "In 12 nitride alloys, the standard deviation between two or three quasi-random arrangements was 0 to 8% in e33, 1 to 12% in d33f and 0 to 5% in ε33."], "phases": {"wurtzite": {"static_permittivity_33": {"r²SCAN+rVV10": 12.71, "r²SCAN": 12.78, "PBEsol": 13.44, "LDA": 13.03, "HSE06": 12.29}, "static_permittivity_11": {"r²SCAN+rVV10": 10.57, "r²SCAN": 10.65, "PBEsol": 11.19, "LDA": 10.85, "HSE06": 10.21}, "optical_permittivity_33": {"r²SCAN+rVV10": 5.96, "r²SCAN": 5.94, "PBEsol": 6.5, "LDA": 6.37, "HSE06": 5.54}, "optical_permittivity_11": {"r²SCAN+rVV10": 5.78, "r²SCAN": 5.77, "PBEsol": 6.28, "LDA": 6.16, "HSE06": 5.39}, "e33_C_per_m2": {"r²SCAN+rVV10": 1.54, "r²SCAN": 1.44, "PBEsol": 1.48, "LDA": 1.58, "HSE06": 1.46}, "e31_C_per_m2": {"r²SCAN+rVV10": -0.53, "r²SCAN": -0.49, "PBEsol": -0.51, "LDA": -0.55, "HSE06": -0.5}, "e15_C_per_m2": {"r²SCAN+rVV10": -0.29, "r²SCAN": -0.27, "PBEsol": -0.28, "LDA": -0.31, "HSE06": -0.27}, "d33_pm_per_V": {"r²SCAN+rVV10": 9.5, "r²SCAN": 8.8, "PBEsol": 9.7, "LDA": 10.0, "HSE06": 8.6}, "d31_pm_per_V": {"r²SCAN+rVV10": -3.9, "r²SCAN": -3.6, "PBEsol": -4.0, "LDA": -4.1, "HSE06": -3.5}, "d15_pm_per_V": {"r²SCAN+rVV10": -3.8, "r²SCAN": -3.5, "PBEsol": -3.9, "LDA": -4.1, "HSE06": -3.4}, "d33f_pm_per_V": {"r²SCAN+rVV10": 5.94, "r²SCAN": 5.59, "PBEsol": 6.04, "LDA": 6.12, "HSE06": 5.54}, "e31f_C_per_m2": {"r²SCAN+rVV10": -1.24, "r²SCAN": -1.14, "PBEsol": -1.2, "LDA": -1.3, "HSE06": -1.14}, "thickness_coupling_kt2_percent": {"r²SCAN+rVV10": 7.5, "r²SCAN": 6.7, "PBEsol": 7.0, "LDA": 7.7, "HSE06": 6.9}, "C33_GPa": {"r²SCAN+rVV10": 258, "r²SCAN": 259, "PBEsol": 246, "LDA": 259, "HSE06": 263}, "C11_GPa": {"r²SCAN+rVV10": 289, "r²SCAN": 287, "PBEsol": 274, "LDA": 290, "HSE06": 295}, "C12_GPa": {"r²SCAN+rVV10": 139, "r²SCAN": 134, "PBEsol": 132, "LDA": 143, "HSE06": 135}, "C13_GPa": {"r²SCAN+rVV10": 119, "r²SCAN": 115, "PBEsol": 114, "LDA": 123, "HSE06": 116}, "C44_GPa": {"r²SCAN+rVV10": 76, "r²SCAN": 77, "PBEsol": 72, "LDA": 74, "HSE06": 80}, "sound_speed_along_c_km_per_s": {"r²SCAN+rVV10": 7.14, "r²SCAN": 7.13, "PBEsol": 6.95, "LDA": 7.06, "HSE06": 7.2}, "gap_eV": {"r²SCAN+rVV10": 2.53, "r²SCAN": 2.53, "PBEsol": 2.11, "LDA": 2.3, "HSE06": 3.31}, "lattice_constants_A": {"r²SCAN+rVV10": [3.295, 5.239], "r²SCAN": [3.302, 5.253], "PBEsol": [3.296, 5.243], "LDA": [3.266, 5.195], "HSE06": [3.301, 5.247]}, "what_explains_them_in_r²SCAN+rVV10": {"c_over_a": 1.59, "mean_u": 0.3834, "least_and_most_buckling_of_a_column_A": [0.48, 0.69], "volume_per_cation_site_A3": 24.63, "density_g_per_cm3": 5.481, "by_element": {"Ga": {"coordination": 4.0, "bond_A": 1.959, "bader_charge_e": 1.65, "born_charge_11_33_e": [2.7, 2.8], "shift_against_N_pm_per_MV_per_cm": 0.26, "shift_against_N_pm_per_percent_of_strain": 0.78}, "In": {"coordination": 4.0, "bond_A": 2.127, "bader_charge_e": 1.55, "born_charge_11_33_e": [2.75, 2.93], "shift_against_N_pm_per_MV_per_cm": 0.35, "shift_against_N_pm_per_percent_of_strain": 1.55}, "Sc": {"coordination": 4.0, "bond_A": 2.08, "bader_charge_e": 1.9, "born_charge_11_33_e": [3.01, 3.3], "shift_against_N_pm_per_MV_per_cm": 0.42, "shift_against_N_pm_per_percent_of_strain": 2.31}, "N": {"coordination": 3.9, "bond_A": 1.992, "bader_charge_e": -1.7, "born_charge_11_33_e": [-2.79, -2.93]}}, "effective_polar_frequency_11_33_per_cm": [533, 474], "ions'_part_of_the_permittivity_33": {"linear": 6.76, "between fields of ±1 MV/cm": 6.76}, "with_the_ions_clamped": {"e33_C_per_m2": -0.87, "C33_GPa": 372}, "ions'_part_of_e33_C_per_m2": {"linear": 2.41, "between strains of ±0.5%": 2.41}}}}, "changes": {"from": "GaN with Sc on 25% of the cation sites, stress-free", "the wurtzite phase's static permittivity along c": {"r²SCAN+rVV10": 0.21, "r²SCAN": 0.21, "PBEsol": 0.23, "LDA": 0.21, "HSE06": 0.16, "methods_agree_on_the_sign": "yes"}, "the wurtzite phase's e33, in C/m²": {"r²SCAN+rVV10": 0.02, "r²SCAN": 0.01, "PBEsol": 0.0, "LDA": 0.0, "HSE06": 0.01, "methods_agree_on_the_sign": "too close to tell"}, "the wurtzite phase's d33 with its plane clamped, in pm/V": {"r²SCAN+rVV10": 0.3, "r²SCAN": 0.29, "PBEsol": 0.26, "LDA": 0.25, "HSE06": 0.21, "methods_agree_on_the_sign": "yes"}, "the wurtzite phase's thickness coupling kt², in %": {"r²SCAN+rVV10": 0.3, "r²SCAN": 0.3, "PBEsol": 0.2, "LDA": 0.2, "HSE06": 0.2, "methods_agree_on_the_sign": "yes"}, "the wurtzite phase's C33, in GPa": {"r²SCAN+rVV10": -11, "r²SCAN": -11, "PBEsol": -10, "LDA": -10, "HSE06": -10, "methods_agree_on_the_sign": "yes"}}, "r²SCAN+rVV10_structure_of_the_wurtzite_phase": {"cell_A": [[9.885, 0.0, 0.0], [0.0, 11.414, 0.0], [0.0, 0.0, 10.478]], "fractional_positions": {"Ga": "0.0004 0.0023 0.9996; 0.1633 0.2485 0.0054; 0.9995 0.1621 0.2512; 0.1643 0.4088 0.2514; 0.9948 0.9994 0.5007; 0.1570 0.2490 0.4984; 0.9966 0.1603 0.7510; 0.0016 0.4965 0.0047; 0.1604 0.9211 0.2547; 0.9967 0.4998 0.5014; 0.1606 0.7533 0.5085; 0.9926 0.6694 0.7496; 0.1616 0.9194 0.7474; 0.3327 0.1717 0.2592; 0.5018 0.4098 0.2594; 0.5074 0.2475 0.5014; 0.3320 0.4977 0.0123; 0.4997 0.7541 0.9972; 0.5057 0.9216 0.2538; 0.5070 0.7534 0.5026; 0.5016 0.9164 0.7466; 0.8379 0.2426 0.0036; 0.6670 0.1623 0.2553; 0.6721 0.9980 0.5025; 0.8340 0.2448 0.5004; 0.6721 0.1607 0.7481; 0.8352 0.7543 0.9960; 0.8341 0.9226 0.2512; 0.6719 0.5030 0.5028; 0.8337 0.7526 0.5049; 0.6717 0.6771 0.7482; 0.8378 0.9171 0.7488", "In": "0.1666 0.4149 0.7535; 0.0010 0.6712 0.2512; 0.8349 0.4126 0.7491; 0.6656 0.5047 0.9985", "Sc": "0.1595 0.7508 0.9873; 0.3277 0.0001 0.0081; 0.4999 0.2506 0.0012; 0.3329 0.9965 0.4841; 0.3306 0.1605 0.7413; 0.5025 0.4166 0.7407; 0.3338 0.6745 0.2441; 0.3311 0.4998 0.4837; 0.3379 0.6699 0.7445; 0.6713 0.9967 0.9940; 0.8331 0.4093 0.2508; 0.6664 0.6737 0.2497", "N": "0.9999 0.0016 0.1886; 0.1647 0.2449 0.1937; 0.9971 0.1623 0.4377; 0.1514 0.4106 0.4381; 0.9983 0.9996 0.6874; 0.1526 0.2406 0.6831; 0.0013 0.1661 0.9401; 0.1676 0.4156 0.9576; 0.0078 0.4936 0.1892; 0.1698 0.7666 0.1829; 0.9984 0.6667 0.4542; 0.1504 0.9123 0.4404; 0.0007 0.5124 0.6848; 0.1558 0.7549 0.6984; 0.9853 0.6563 0.9378; 0.1581 0.9242 0.9332; 0.3328 0.0042 0.2149; 0.5013 0.2466 0.2022; 0.3321 0.1789 0.4474; 0.5137 0.4118 0.4473; 0.3323 0.9866 0.6848; 0.5114 0.2405 0.6880; 0.3243 0.1696 0.9414; 0.4859 0.4196 0.9389; 0.3336 0.4899 0.2052; 0.5008 0.7648 0.1832; 0.3326 0.6819 0.4470; 0.5156 0.9134 0.4394; 0.3360 0.5025 0.6779; 0.5121 0.7568 0.6874; 0.3396 0.6606 0.9493; 0.4949 0.9137 0.9333; 0.6674 0.0021 0.1942; 0.8329 0.2354 0.1904; 0.6695 0.1624 0.4424; 0.8331 0.4135 0.4518; 0.6699 0.9968 0.6922; 0.8347 0.2350 0.6855; 0.6760 0.1696 0.9345; 0.8445 0.4065 0.9546; 0.6576 0.4979 0.2025; 0.8313 0.7649 0.1813; 0.6706 0.6678 0.4478; 0.8339 0.9160 0.4399; 0.6672 0.5161 0.6898; 0.8349 0.7558 0.6906; 0.6676 0.6829 0.9363; 0.8468 0.9145 0.9344"}}, "run_times": ["one phase's search with PET-MAD, and its r²SCAN+rVV10 relaxations in our DFT code, 2 runs (96 atoms): 142 to 181 s each on 8 vCPUs (AMD EPYC).", "r²SCAN+rVV10 relaxations and responses to fields and strains, for 1 phase, in our DFT code (96 atoms): 144 s on one H200.", "the phases relaxed again in r²SCAN, in our DFT code, with steps from PET-MAD (96 atoms): 63 s on 8 vCPUs (Intel Xeon).", "r²SCAN relaxations and responses to fields and strains, for 1 phase, in our DFT code (96 atoms): 80 s on one H200.", "the phases relaxed again in PBEsol, in our DFT code, with steps from PET-MAD (96 atoms): 55 s on 8 vCPUs (AMD EPYC).", "PBEsol relaxations and responses to fields and strains, for 1 phase, in our DFT code (96 atoms): 77 s on one H200.", "the phases relaxed again in LDA, in our DFT code, with steps from PET-MAD (96 atoms): 63 s on 8 vCPUs (AMD EPYC).", "LDA relaxations and responses to fields and strains, for 1 phase, in our DFT code (96 atoms): 81 s on one H200.", "HSE06 relaxations and responses to fields and strains, for 1 phase, in our DFT code (96 atoms): 232 s on one H200."]}